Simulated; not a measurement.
{"formula": "Pr2O3", "space_group": "Ia-3", "property": "Bader charges", "method": {"name": "r²SCAN, with Bader's analysis of the density", "program": "our DFT code", "known_error": "In our tests on ten compounds of lanthanides with 4f in the core, our DFT code's charge on the lanthanide was 0.03 to 0.08 e higher than VASP's, and no other element's differed by more."}, "notes": ["A Bader charge is not an oxidation state: in a salt it's usually smaller, and in an alloy it also counts how the atoms share the space.", "Our own script averages the atoms' charges, and gives any maximum of the density on a bond between two like atoms of a non-metal or metalloid to those atoms.", "The remaining notes are on the crystal's structure and ground state.", "Pr is calculated as trivalent, with its 4f electrons held in the core, so their moment and levels are left out. Its PAW file is pslibrary's, regenerated with an added f projector that was set by agreement with VASP.", "Pr's filled 4f level can really lie above the anions' bands, and narrow the gap greatly.", "The gap in r²SCAN is usually too narrow, unless a real 4f level lies inside it."], "structure": {"cell": {"a": 11.264}, "sites": [["Pr", "8a", 0, 0, 0], ["Pr", "24d", 0.2804, 0, 0.25], ["O", "48e", 0.1007, 0.1406, 0.6284]], "relaxed_in": "r²SCAN", "starting_structure": "a calculated one from the Materials Project"}, "values": {"mean_charges_e": {"Pr": 2.17, "O": -1.45}, "mean_basin_volumes_Å3": {"Pr": 18.6, "O": 17.3}}, "ground_state": {"method": "r²SCAN", "program": "our DFT code", "energy_above_hull_meV_per_atom": 0, "magnetic_order_without_4f_moments": "none"}, "run_times": {"this_property": ["Our DFT code, r²SCAN single point with Bader charges (40 atoms, 4×4×4 k-mesh): 18 s on 16 vCPUs (AMD EPYC)."]}}